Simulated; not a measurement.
{"formula": "Ni2IrAu", "space_group": "P4/mmm", "property": "Mössbauer parameters", "of": {"nucleus": "193Ir"}, "method": {"name": "r²SCAN", "program": "dft", "known_error": "These runs use the DFT code's usual PAW data, as the ground state did."}, "notes": ["The hyperfine field rests on the calculated magnetic order, leaves out its orbital and dipolar parts, which can be as large, and isn't given as a value. It has hardly been tested at this nucleus, and may be several times off.", "Spin–orbit coupling is left out, which can move the gradients at and beside Ir and Au. In our tests it moved some heavy elements' by next to nothing, and Bi's in Bi₂Se₃ by over half.", "The gradients are those of the magnetic state, whose order, uneven filling of the orbitals or slight distortion can give a site a gradient or an asymmetry that the structure's symmetry forbids.", "The remaining notes are on the crystal's structure and ground state.", "r²SCAN can give a metal moments that are too large, or that the real one lacks, and can choose the wrong order."], "caution": "The crystal's structure or ground state is in some doubt; see the notes after the results.", "structure": {"cell": {"a": 2.71, "c": 7.242}, "sites": [["Ni", "2g", 0, 0, 0.2345], ["Ir", "1c", 0.5, 0.5, 0], ["Au", "1d", 0.5, 0.5, 0.5]], "relaxed_in": "r²SCAN", "starting_structure": "a calculated one from the Alexandria database"}, "values": {"sites": {"Ir": {"isomer_shift_mm_per_s": 0.52, "quadrupole_splitting_mm_per_s": 0.3, "Vzz_1e21_V_per_m2": 1.92, "asymmetry": 0, "Vzz_axis": "along c", "contact_hyperfine_field_T": null}}}, "ground_state": {"method": "r²SCAN", "program": "dft", "energy_above_hull_meV_per_atom": 88, "magnetic_order": "antiferromagnetic", "kind_of_order_is_decided_in_this_method": false}, "notes_on_the_results": {"notes": ["The parameters are for atoms at rest. Velocities are for the γ ray of 73 keV. The splitting has the sign of eQVzz, for the ground level's tabulated quadrupole moment Q of +751 mb (Stone, IAEA, INDC(NDS)-0833, 2021).", "At Ir the calculation gives a contact hyperfine field of size 50.7 T.", "By Löwdin's projections in the DFT code, Ir's d orbitals hold 8.00 electrons, and dxy + dx²−y² − (dxz + dyz)/2 − dz² is −0.14, with z along the axis of Vzz. These counts move charge from anions to cations, so they compare only between sites with like neighbours, and to about 0.03 electron. A positive imbalance makes Vzz more positive, but uneven p orbitals, which aren't counted, often outweigh it.", "The isomer shift is against Ir metal, from the density at the nucleus by a straight line that is fitted to the measured shifts of 7 sites. So few sites make the known error itself unsure, and five of them are complex ions, which we calculated in salts of our own choice.", "The remaining notes are on the crystal's structure and ground state.", "The magnetic order is undecided, since the lowest states are too close to rank with confidence."]}, "run_times": {"this_property": ["r²SCAN single point with electric field gradients (8 atoms, 3,528 k-points, spin-polarised): 56 s on 16 vCPUs (Intel Xeon).", "r²SCAN single point with electric field gradients on a coarser k-mesh as a check (8 atoms, 1,734 k-points, spin-polarised): 3.9 min on 4 vCPUs (Intel Xeon).", "r²SCAN single point (8 atoms, 1,944 k-points, spin-polarised): 32 s on 16 vCPUs (AMD EPYC).", "Together these used 39 vCPU-minutes."]}}